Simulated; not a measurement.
{"formula": "CaPt5B2", "space_group": "Immm", "property": "orbital make-up of the electronic states", "method": {"name": "r²SCAN, with Löwdin's projections of the states", "program": "our DFT code", "known_error": "In our tests on 61 crystals, our DFT code and VASP agreed within 0.05 eV on a centre and 1 point on a share nine times in ten, but another choice of orbitals often changes a share by 10 to 60% of itself, and typically moves a centre by 0.1 eV, or by 0.3 for an early metal's d and 0.7 for a metal's p."}, "notes": ["Our DFT code projects the states on free atoms' orbitals, made orthogonal by Löwdin's method, and our own script averages over energy, so counts and shares are approximate.", "A shell's centre is the mean energy of the middle 80% of its filled states, over all its element's atoms, and its marks are the means around their 10% and 90% points. Its count includes its share of the bonds, so a formally empty shell has one too.", "Energies are from the Fermi level, and states are counted down to −12 eV, or −17 for B 2p. A shell may have gaps between its marks, so its centre is a mean and needn't be a level. Weight in a distant band can pull a mark far out, and the centre too.", "Densities of states are of both spins, and are converged to about 5%, except beside narrow peaks and in dips. Those at the Fermi level are averaged over about 0.1 eV, so beside a steep edge they take in its tail.", "The rest of the states lies in shells that aren't named, such as most elements' outer s, or in no orbital, as between the atoms. Most metals' empty p shells aren't projected on, so their neighbours' counts and shares take in part of that weight.", "The empty d shell of Ca is projected on for the shares, and not for the counts.", "The d shell of Ca is wide enough to take in part of the neighbours' states, so its weight at the Fermi level can be too high.", "These states are calculated without spin–orbit coupling, which would split Pt 5d."], "structure": {"cell": {"a": 3.987, "b": 6.42, "c": 9.145}, "sites": [["Ca", "2a", 0, 0, 0], ["Pt", "2d", 0.5, 0, 0.5], ["Pt", "8l", 0, 0.2128, 0.3453], ["B", "4j", 0.5, 0, 0.2623]], "relaxed_in": "r²SCAN", "starting_structure": "a calculated one from the Alexandria database"}, "values": {"filled_shells": {"Pt 5d": {"electrons_per_atom": 8.9, "centre_eV": -3.73, "lower_mark_eV": -6.4, "upper_mark_eV": -1.4}, "B 2p": {"electrons_per_atom": 2.5, "centre_eV": -5.01, "lower_mark_eV": -7.3, "upper_mark_eV": -1.3}}, "states_at_the_fermi_level_per_eV_per_atom": 0.29, "mean_states_per_eV_per_atom_in_ranges_from_the_fermi_level": {"−1.5 to 0 eV": 0.54, "−0.3 to 0 eV": 0.3, "0 to 0.3 eV": 0.25, "0 to 1.5 eV": 0.34}, "shares_at_the_fermi_level_percent": {"Pt 5d": 60, "B 2p": 17, "Ca 3d": 4, "the rest": 19}, "states_at_the_fermi_level_per_eV_per_atom_of_its_element": {"Ca 3d": 0.1, "Pt 5d": 0.28, "B 2p": 0.2}}, "ground_state": {"method": "r²SCAN", "program": "our DFT code", "energy_above_hull_meV_per_atom": 102, "magnetic_order": "none"}, "notes_on_the_results": {"notes": ["Within 1.5 eV of the Fermi level the density of states, per eV and atom and averaged over about 0.1 eV, is highest (0.91) at −1.40 eV. Within 1.5 eV of the Fermi level it is lowest (0.23) at +0.25 eV."]}, "run_times": {"this_property": ["Our DFT code, r²SCAN single point with density of states, 2 runs (8 atoms, 11×11×11 k-mesh, 19×19×19 k-mesh for the density of states): 38 to 48 s each on 16 vCPUs (AMD EPYC).", "Of these, the runs added for the analysis of the shells (methods run: r²SCAN) used 10 vCPU-minutes.", "Of these, the runs added for the analysis of the Fermi level (methods run: r²SCAN) used 13 vCPU-minutes.", "A calculation may also rest on runs that weren't added for it."]}}